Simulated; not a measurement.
{"formula": "CsMgMoCl6", "space_group": "P312", "property": "effective masses", "method": {"name": "r²SCAN+U+rVV10 without spin–orbit coupling or phonons, as the bare bands' conductivity masses, averaged over each edge's carriers at 300 K", "program": "The DFT code and BoltzTraP2 26.3.1"}, "notes": ["A carrier's mass is the harmonic mean over directions.", "The distance to the next band is the least at one k-point, among the states within 0.1 eV of the edge.", "A density-of-states mass is that of one band with both spins which would hold as many carriers.", "The moments are held in their order, which a real crystal may have lost at 300 K. Another order, even of nearly the same energy, can halve or double a heavy mass.", "These masses can depend strongly on the U, and with the same U two codes differed by a quarter in one of our tests. Real carriers in such a crystal may hop as small polarons, which are left out.", "Coordinates of k are in the reciprocal axes of the conventional cell.", "The remaining notes are on the crystal's structure and ground state.", "r²SCAN+U+rVV10 can choose the wrong magnetic order, or give one to a crystal that really has none."], "caution": "Some of these results are doubtful; see the notes after them.", "structure": {"cell": {"a": 6.4, "c": 7.844}, "sites": [["Cs", "1a", 0, 0, 0], ["Mg", "1d", "1/3", "2/3", 0.5], ["Mo", "1f", "2/3", "1/3", 0.5], ["Cl", "6l", 0.364, 0.0028, 0.68]], "relaxed_in": "r²SCAN+U+rVV10 (U = 2.7 eV on Mo)", "starting_structure": "a calculated one from the Alexandria database"}, "values": {"electron_mass_mₑ": 9.4, "electron_masses_by_direction_mₑ": {"in the ab plane": 9.9, "along c": 8.5}, "electron_density_of_states_mass_mₑ": 8.4, "effective_density_of_conduction_states_at_300_K_per_cm3": 6.2e+20, "conduction_bottom_at": "near k = (0.67, −0.33, 0.25)", "distance_to_the_next_conduction_band_of_its_spin_eV": 0.01, "distance_to_the_conduction_bottom_of_the_other_spin_eV": 0.35, "hole_mass_mₑ": 10, "hole_masses_by_direction_mₑ": {"in the ab plane": 9.1, "along c": 13}, "hole_density_of_states_mass_mₑ": 7.2, "effective_density_of_valence_states_at_300_K_per_cm3": 4.9e+20, "valence_top_at": "M", "distance_to_the_next_valence_band_of_its_spin_eV": 0.04, "distance_to_the_valence_top_of_the_other_spin_eV": 1.01}, "ground_state": {"method": "r²SCAN+U+rVV10", "program": "dft", "energy_above_hull_meV_per_atom": 29, "magnetic_order": "ferromagnetic", "kind_of_order_is_decided_in_this_method": false}, "notes_on_the_results": {"notes": ["HSE06 puts the conduction bottom near k = (0.33, 0.33, 0.33), so the electrons' masses may differ from these.", "The remaining notes are on the crystal's structure and ground state.", "The magnetic order is undecided, since the lowest states are too close to rank with confidence.", "The gap depends on the order: in r²SCAN+U+rVV10 and on the same k-points, another state, with opposed spins and no net moment, has a gap that is 0.10 eV wider.", "The gap in r²SCAN+U+rVV10 may be too narrow, but a U on Mo or W can also open a gap in a crystal that is really a metal."], "on_the_method": {"known_error": "We have no test on magnets or on bands as narrow as its electrons' and holes', whose masses depend strongly on the functional and the U, and whose real carriers often hop as small polarons."}}, "run_times": {"this_property": ["r²SCAN+U+rVV10 single point with band energies, 6 runs (9 atoms, 180 k-points, spin-polarised): from 16 s (bands at 33 k-points) to 64 s (bands at 320 k-points) on 16 vCPUs (Intel Xeon), summing to 3.7 min.", "BoltzTraP2, band interpolation and Boltzmann transport (9 atoms, 7 bands, 221 irreducible k-points): 8 s on 4 vCPUs (Intel Xeon).", "Together these used 59 vCPU-minutes."]}}